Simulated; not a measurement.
{"material": "amorphous La₀.₇Lu₀.₃O₁.₀₉N₀.₂₇ on GaN", "family": "amorphous insulators on GaN and silicon carbide", "design": {"channel": "GaN", "host": "La", "guest": "Lu", "share": 0.3, "nitrogen": 0.2}, "what": "one periodic stack of amorphous La₀.₇Lu₀.₃O₁.₀₉N₀.₂₇ and GaN(0001), with two interfaces", "formula": "Ga120La30Lu13H18N133O54", "method": "Quenched from the melt with the learned potential PET-MAD, and partly relaxed in r²SCAN with the channel's inner planes held. The barriers use this stack's line-up, HSE06 edges for the channel, and dielectric-dependent PBE0 edges for the vibrating glass. The channel is two mirrored halves, whose backs are capped with hydrogen and face each other across a gap.", "check_against_measurements": {"summary": "Barriers for holes were compared with 18 photoemission values from three groups, mostly of simple oxides on GaN. A change of insulator within one group's values was 0.63 eV off, against 1.03 eV for predicting no change, but among the metal oxides alone it was hardly better than predicting no change. Barriers for electrons failed the same check (1.6 eV off, no better than no change), and oxynitrides, the interface's own dipole and the other properties are unchecked.", "properties": {"barrier for holes": {"bar": "missed, with an error in a change of 0.63 eV, where 0.5 was allowed and predicting no change gives 1.03", "least_change_taken_as_resolved": "0.65 eV"}}, "failed": {"barrier for electrons": "an error in a change of 1.63 eV, against a bar of 0.50 and 1.60 for predicting no change"}}, "known_limit": "Against 12 measured cases on GaN and SiC, ten of this method's conduction edges were within about 0.8 eV, as often high as low. MgO's was about 3 eV too low, and that of an oxide of Al and Ti 1.5 eV too high. So a change in the barrier for electrons between insulators was no better than predicting none.", "caveats": ["By our own rule, a cell is partly crystallised if its cations' strongest Bragg peak is over half a perfect crystal's. Glassy ones have 0.15 to 0.4 of it, and some lie between.", "The hybrid's gaps of these glasses can miss those of real films by about 2 eV either way. Silica's is 9.9 eV against a measured 8.9 (Afanas'ev and Stesmans, 2000), and MgO's barriers on GaN are 2.3 eV for holes and 0.1 for electrons, against a measured 1.2 and 2.8 (Supardan and colleagues, 2019)."], "against_photoemission": "This very pair wasn't compared. In the check's La₂O₃ on GaN, the barrier for holes is 0.97 eV below one group's measured value. Nitrogen moves the valence edge, and this design may miss by another amount.", "quench_ps": 13.8, "partly_crystallised": false, "strongest_bragg_peak_of_the_cations": 0.419, "barriers_ev": {"electrons": 0.525, "holes": -0.18}, "r2scan_gap_at_one_k_point_ev": 1.728, "largest_force_left_ev_angstrom": 0.087, "structure_from_learned_potential": {"lattice_angstrom": [[9.567, 5.524, 0.0], [-9.567, 5.524, 0.0], [0.0, 0.0, 48.668]], "sites_fractional": [["Ga", 0.9763, 0.4754, 0.5737], ["Ga", 0.1644, 0.8287, 0.5794], ["Ga", 0.0017, 0.009, 0.5778], ["Ga", 0.1696, 0.3424, 0.5764], ["Ga", 0.3382, 0.6667, 0.5758], ["Ga", 0.3348, 0.1623, 0.5777], ["Ga", 0.5058, 0.4942, 0.5824], ["Ga", 0.6741, 0.832, 0.5771], ["Ga", 0.5063, 0.9982, 0.5773], ["Ga", 0.6816, 0.3261, 0.5718], ["Ga", 0.8372, 0.6575, 0.5754], ["Ga", 0.8366, 0.1845, 0.5732], ["N", 0.1575, 0.6557, 0.5662], ["N", 0.3328, 0.9924, 0.5649], ["N", 0.1718, 0.1721, 0.5646], ["N", 0.3445, 0.5012, 0.5647], ["N", 0.5052, 0.8319, 0.5638], ["N", 0.5072, 0.33, 0.5661], ["N", 0.6687, 0.6608, 0.5652], ["N", 0.8347, 0.0079, 0.5643], ["N", 0.6606, 0.1549, 0.5596], ["N", 0.8312, 0.4987, 0.5586], ["N", 0.0014, 0.8372, 0.5654], ["N", 0.0089, 0.333, 0.5594], ["Ga", 0.1652, 0.6654, 0.524], ["Ga", 0.3335, 0.999, 0.524], ["Ga", 0.167, 0.1676, 0.5238], ["Ga", 0.3354, 0.4998, 0.5239], ["Ga", 0.5014, 0.834, 0.5234], ["Ga", 0.5004, 0.3339, 0.5241], ["Ga", 0.6659, 0.6647, 0.5242], ["Ga", 0.8335, 0.0009, 0.5235], ["Ga", 0.6653, 0.1644, 0.5209], ["Ga", 0.8334, 0.5007, 0.5202], ["Ga", 0.0007, 0.8343, 0.524], ["Ga", 0.0016, 0.3333, 0.5209], ["N", 0.0, 0.5, 0.51], ["N", 0.1667, 0.8333, 0.51], ["N", 0.0, 0.0, 0.51], ["N", 0.1667, 0.3333, 0.51], ["N", 0.3333, 0.6667, 0.51], ["N", 0.3333, 0.1667, 0.51], ["N", 0.5, 0.5, 0.51], ["N", 0.6667, 0.8333, 0.51], ["N", 0.5, 0.0, 0.51], ["N", 0.6667, 0.3333, 0.51], ["N", 0.8333, 0.6667, 0.51], ["N", 0.8333, 0.1667, 0.51], ["Ga", 0.0, 0.5, 0.4698], ["Ga", 0.1667, 0.8333, 0.4698], ["Ga", 0.0, 0.0, 0.4698], ["Ga", 0.1667, 0.3333, 0.4698], ["Ga", 0.3333, 0.6667, 0.4698], ["Ga", 0.3333, 0.1667, 0.4698], ["Ga", 0.5, 0.5, 0.4698], ["Ga", 0.6667, 0.8333, 0.4698], ["Ga", 0.5, 0.0, 0.4698], ["Ga", 0.6667, 0.3333, 0.4698], ["Ga", 0.8333, 0.6667, 0.4698], ["Ga", 0.8333, 0.1667, 0.4698], ["N", 0.1667, 0.6667, 0.4566], ["N", 0.3333, 1.0, 0.4566], ["N", 0.1667, 0.1667, 0.4566], ["N", 0.3333, 0.5, 0.4566], ["N", 0.5, 0.8333, 0.4566], ["N", 0.5, 0.3333, 0.4566], ["N", 0.6667, 0.6667, 0.4566], ["N", 0.8333, 1.0, 0.4566], ["N", 0.6667, 0.1667, 0.4566], ["N", 0.8333, 0.5, 0.4566], ["N", 0.0, 0.8333, 0.4566], ["N", 1.0, 0.3333, 0.4566], ["Ga", 0.1667, 0.6667, 0.4164], ["Ga", 0.3333, 1.0, 0.4164], ["Ga", 0.1667, 0.1667, 0.4164], ["Ga", 0.3333, 0.5, 0.4164], ["Ga", 0.5, 0.8333, 0.4164], ["Ga", 0.5, 0.3333, 0.4164], ["Ga", 0.6667, 0.6667, 0.4164], ["Ga", 0.8333, 1.0, 0.4164], ["Ga", 0.6667, 0.1667, 0.4164], ["Ga", 0.8333, 0.5, 0.4164], ["Ga", 0.0, 0.8333, 0.4164], ["Ga", 1.0, 0.3333, 0.4164], ["N", 0.0, 0.5, 0.4033], ["N", 0.1667, 0.8333, 0.4033], ["N", 0.0, 0.0, 0.4033], ["N", 0.1667, 0.3333, 0.4033], ["N", 0.3333, 0.6667, 0.4033], ["N", 0.3333, 0.1667, 0.4033], ["N", 0.5, 0.5, 0.4033], ["N", 0.6667, 0.8333, 0.4033], ["N", 0.5, 0.0, 0.4033], ["N", 0.6667, 0.3333, 0.4033], ["N", 0.8333, 0.6667, 0.4033], ["N", 0.8333, 0.1667, 0.4033], ["Ga", 0.0, 0.5, 0.3631], ["Ga", 0.1667, 0.8333, 0.3631], ["Ga", 0.0, 0.0, 0.3631], ["Ga", 0.1667, 0.3333, 0.3631], ["Ga", 0.3333, 0.6667, 0.3631], ["Ga", 0.3333, 0.1667, 0.3631], ["Ga", 0.5, 0.5, 0.3631], ["Ga", 0.6667, 0.8333, 0.3631], ["Ga", 0.5, 0.0, 0.3631], ["Ga", 0.6667, 0.3333, 0.3631], ["Ga", 0.8333, 0.6667, 0.3631], ["Ga", 0.8333, 0.1667, 0.3631], ["N", 0.1667, 0.6667, 0.3499], ["N", 0.3333, 1.0, 0.3499], ["N", 0.1667, 0.1667, 0.3499], ["N", 0.3333, 0.5, 0.3499], ["N", 0.5, 0.8333, 0.3499], ["N", 0.5, 0.3333, 0.3499], ["N", 0.6667, 0.6667, 0.3499], ["N", 0.8333, 1.0, 0.3499], ["N", 0.6667, 0.1667, 0.3499], ["N", 0.8333, 0.5, 0.3499], ["N", 0.0, 0.8333, 0.3499], ["N", 1.0, 0.3333, 0.3499], ["H", 0.3333, 1.0, 0.3289], ["H", 0.1667, 0.1667, 0.3289], ["H", 0.3333, 0.5, 0.3289], ["H", 0.5, 0.8333, 0.3289], ["H", 0.6667, 0.6667, 0.3289], ["H", 0.6667, 0.1667, 0.3289], ["H", 0.8333, 0.5, 0.3289], ["H", 0.0, 0.8333, 0.3289], ["H", 1.0, 0.3333, 0.3289], ["Ga", 0.006, 0.5197, 0.999], ["Ga", 0.1764, 0.8605, 0.0025], ["Ga", 0.9896, 0.986, 0.0008], ["Ga", 0.1717, 0.334, 0.9974], ["Ga", 0.3451, 0.6651, 0.9993], ["Ga", 0.3172, 0.1419, 0.9984], ["Ga", 0.5072, 0.497, 0.999], ["Ga", 0.6893, 0.8362, 0.0003], ["Ga", 0.5056, 0.999, 0.0002], ["Ga", 0.6609, 0.3274, 0.9982], ["Ga", 0.8357, 0.6911, 0.0031], ["Ga", 0.8428, 0.1749, 0.0004], ["N", 0.1791, 0.6821, 0.0111], ["N", 0.3497, 0.0046, 0.0167], ["N", 0.16, 0.1619, 0.0117], ["N", 0.338, 0.4968, 0.0122], ["N", 0.5133, 0.8338, 0.0113], ["N", 0.4903, 0.321, 0.011], ["N", 0.6598, 0.6613, 0.0159], ["N", 0.8384, 0.0112, 0.0151], ["N", 0.6722, 0.169, 0.0125], ["N", 0.83, 0.5086, 0.0103], ["N", 0.0076, 0.8364, 0.0172], ["N", 0.0086, 0.3488, 0.0112], ["Ga", 0.169, 0.6693, 0.0526], ["Ga", 0.3357, 0.0012, 0.0551], ["Ga", 0.1659, 0.1663, 0.0525], ["Ga", 0.3342, 0.4992, 0.0527], ["Ga", 0.5021, 0.8336, 0.0526], ["Ga", 0.4982, 0.331, 0.0522], ["Ga", 0.6647, 0.6656, 0.0547], ["Ga", 0.8338, 0.0014, 0.0542], ["Ga", 0.6671, 0.1666, 0.053], ["Ga", 0.8324, 0.5007, 0.0525], ["Ga", 0.0011, 0.8339, 0.0557], ["Ga", 0.0018, 0.3354, 0.0524], ["N", 0.0, 0.5, 0.0665], ["N", 0.1667, 0.8333, 0.0665], ["N", 0.0, 0.0, 0.0665], ["N", 0.1667, 0.3333, 0.0665], ["N", 0.3333, 0.6667, 0.0665], ["N", 0.3333, 0.1667, 0.0665], ["N", 0.5, 0.5, 0.0665], ["N", 0.6667, 0.8333, 0.0665], ["N", 0.5, 0.0, 0.0665], ["N", 0.6667, 0.3333, 0.0665], ["N", 0.8333, 0.6667, 0.0665], ["N", 0.8333, 0.1667, 0.0665], ["Ga", 0.0, 0.5, 0.1067], ["Ga", 0.1667, 0.8333, 0.1067], ["Ga", 0.0, 0.0, 0.1067], ["Ga", 0.1667, 0.3333, 0.1067], ["Ga", 0.3333, 0.6667, 0.1067], ["Ga", 0.3333, 0.1667, 0.1067], ["Ga", 0.5, 0.5, 0.1067], ["Ga", 0.6667, 0.8333, 0.1067], ["Ga", 0.5, 0.0, 0.1067], ["Ga", 0.6667, 0.3333, 0.1067], ["Ga", 0.8333, 0.6667, 0.1067], ["Ga", 0.8333, 0.1667, 0.1067], ["N", 0.1667, 0.6667, 0.1199], ["N", 0.3333, 1.0, 0.1199], ["N", 0.1667, 0.1667, 0.1199], ["N", 0.3333, 0.5, 0.1199], ["N", 0.5, 0.8333, 0.1199], ["N", 0.5, 0.3333, 0.1199], ["N", 0.6667, 0.6667, 0.1199], ["N", 0.8333, 1.0, 0.1199], ["N", 0.6667, 0.1667, 0.1199], ["N", 0.8333, 0.5, 0.1199], ["N", 0.0, 0.8333, 0.1199], ["N", 1.0, 0.3333, 0.1199], ["Ga", 0.1667, 0.6667, 0.1601], ["Ga", 0.3333, 1.0, 0.1601], ["Ga", 0.1667, 0.1667, 0.1601], ["Ga", 0.3333, 0.5, 0.1601], ["Ga", 0.5, 0.8333, 0.1601], ["Ga", 0.5, 0.3333, 0.1601], ["Ga", 0.6667, 0.6667, 0.1601], ["Ga", 0.8333, 1.0, 0.1601], ["Ga", 0.6667, 0.1667, 0.1601], ["Ga", 0.8333, 0.5, 0.1601], ["Ga", 0.0, 0.8333, 0.1601], ["Ga", 1.0, 0.3333, 0.1601], ["N", 0.0, 0.5, 0.1732], ["N", 0.1667, 0.8333, 0.1732], ["N", 0.0, 0.0, 0.1732], ["N", 0.1667, 0.3333, 0.1732], ["N", 0.3333, 0.6667, 0.1732], ["N", 0.3333, 0.1667, 0.1732], ["N", 0.5, 0.5, 0.1732], ["N", 0.6667, 0.8333, 0.1732], ["N", 0.5, 0.0, 0.1732], ["N", 0.6667, 0.3333, 0.1732], ["N", 0.8333, 0.6667, 0.1732], ["N", 0.8333, 0.1667, 0.1732], ["Ga", 0.0, 0.5, 0.2135], ["Ga", 0.1667, 0.8333, 0.2135], ["Ga", 0.0, 0.0, 0.2135], ["Ga", 0.1667, 0.3333, 0.2135], ["Ga", 0.3333, 0.6667, 0.2135], ["Ga", 0.3333, 0.1667, 0.2135], ["Ga", 0.5, 0.5, 0.2135], ["Ga", 0.6667, 0.8333, 0.2135], ["Ga", 0.5, 0.0, 0.2135], ["Ga", 0.6667, 0.3333, 0.2135], ["Ga", 0.8333, 0.6667, 0.2135], ["Ga", 0.8333, 0.1667, 0.2135], ["N", 0.1667, 0.6667, 0.2266], ["N", 0.3333, 1.0, 0.2266], ["N", 0.1667, 0.1667, 0.2266], ["N", 0.3333, 0.5, 0.2266], ["N", 0.5, 0.8333, 0.2266], ["N", 0.5, 0.3333, 0.2266], ["N", 0.6667, 0.6667, 0.2266], ["N", 0.8333, 1.0, 0.2266], ["N", 0.6667, 0.1667, 0.2266], ["N", 0.8333, 0.5, 0.2266], ["N", 0.0, 0.8333, 0.2266], ["N", 1.0, 0.3333, 0.2266], ["H", 0.3333, 1.0, 0.2476], ["H", 0.1667, 0.1667, 0.2476], ["H", 0.3333, 0.5, 0.2476], ["H", 0.5, 0.8333, 0.2476], ["H", 0.6667, 0.6667, 0.2476], ["H", 0.6667, 0.1667, 0.2476], ["H", 0.8333, 0.5, 0.2476], ["H", 0.0, 0.8333, 0.2476], ["H", 1.0, 0.3333, 0.2476], ["Lu", 0.6033, 0.8666, 0.8071], ["La", 0.9718, 0.2964, 0.8238], ["O", 0.8741, 0.6138, 0.6107], ["O", 0.9984, 0.7892, 0.803], ["N", 0.8387, 0.8348, 0.975], ["N", 0.0367, 0.5037, 0.7949], ["O", 0.8251, 0.4322, 0.9111], ["O", 0.338, 0.9212, 0.678], ["Lu", 0.0082, 0.5434, 0.7519], ["O", 0.5277, 0.6127, 0.6897], ["N", 0.4935, 0.1232, 0.7347], ["La", 0.3956, 0.511, 0.9308], ["O", 0.4388, 0.3352, 0.9011], ["La", 0.5772, 0.1728, 0.8117], ["N", 0.1766, 0.4222, 0.9019], ["N", 0.1, 0.0877, 0.735], ["La", 0.9699, 0.8476, 0.7562], ["O", 0.1419, 0.0606, 0.9073], ["O", 0.1663, 0.8252, 0.6189], ["Lu", 0.6399, 0.8203, 0.708], ["N", 0.2175, 0.9886, 0.9685], ["Lu", 0.6659, 0.1327, 0.9402], ["La", 0.2368, 0.8655, 0.8213], ["Lu", 0.8222, 0.6126, 0.7031], ["O", 0.5146, 0.6365, 0.8164], ["O", 0.7541, 0.5787, 0.6619], ["N", 0.8564, 0.3293, 0.737], ["La", 0.869, 0.1225, 0.7603], ["O", 0.2315, 0.7954, 0.9035], ["O", 0.5412, 0.0311, 0.6151], ["La", 0.2501, 0.6134, 0.8733], ["O", 0.146, 0.9833, 0.848], ["O", 0.6999, 0.834, 0.6148], ["O", 0.6566, 0.3902, 0.7891], ["O", 0.6648, 0.311, 0.9602], ["O", 0.9827, 0.1792, 0.6674], ["O", 0.5635, 0.1496, 0.9032], ["N", 0.3886, 0.449, 0.7644], ["Lu", 0.6003, 0.6535, 0.8564], ["Lu", 0.6654, 0.3333, 0.7447], ["La", 0.0558, 0.8236, 0.8852], ["O", 0.3433, 0.6883, 0.6139], ["N", 0.7616, 0.8522, 0.7791], ["Lu", 0.363, 0.0057, 0.6363], ["O", 0.8406, 0.8113, 0.7107], ["La", 0.187, 0.2258, 0.6408], ["O", 0.7832, 0.2688, 0.665], ["O", 0.4686, 0.6478, 0.8876], ["O", 0.5597, 0.5151, 0.9619], ["O", 0.3197, 0.1473, 0.6154], ["La", 0.9418, 0.8103, 0.6369], ["La", 0.3304, 0.472, 0.7167], ["O", 0.344, 0.0472, 0.791], ["La", 0.7877, 0.0685, 0.6351], ["La", 0.887, 0.561, 0.821], ["O", 0.7131, 0.8671, 0.8458], ["La", 0.692, 0.0458, 0.8711], ["O", 0.7577, 0.0345, 0.914], ["Lu", 0.3839, 0.9168, 0.7541], ["N", 0.6507, 0.9124, 0.6687], ["O", 0.1846, 0.3406, 0.9592], ["La", 0.292, 0.095, 0.702], ["O", 0.8405, 0.6003, 0.7499], ["O", 0.74, 0.2836, 0.8491], ["La", 0.9449, 0.9625, 0.8239], ["O", 0.2059, 0.4366, 0.84], ["Lu", 0.6639, 0.3586, 0.8828], ["O", 0.7912, 0.0407, 0.7175], ["Lu", 0.967, 0.031, 0.6978], ["O", 0.0782, 0.6721, 0.8515], ["N", 0.8347, 0.3261, 0.6008], ["O", 0.5092, 0.4826, 0.6218], ["Lu", 0.2342, 0.7248, 0.7015], ["O", 0.991, 0.0231, 0.616], ["La", 0.3628, 0.1397, 0.9275], ["O", 0.2268, 0.5744, 0.6711], ["O", 0.8556, 0.1703, 0.9621], ["O", 0.714, 0.5455, 0.8569], ["O", 0.3971, 0.7975, 0.7887], ["O", 0.4868, 0.9881, 0.9612], ["La", 0.0151, 0.3777, 0.9366], ["O", 0.3449, 0.6556, 0.9607], ["La", 0.1307, 0.5733, 0.6304], ["La", 0.5131, 0.6952, 0.6431], ["O", 0.7312, 0.1002, 0.8005], ["O", 0.1462, 0.3786, 0.6132], ["O", 0.6253, 0.4316, 0.7118], ["O", 0.8763, 0.7633, 0.9161], ["O", 0.4928, 0.9627, 0.838], ["La", 0.7897, 0.5575, 0.9446], ["O", 0.1743, 0.5374, 0.7313], ["O", 0.0033, 0.5979, 0.6962], ["O", 0.9532, 0.1385, 0.8587], ["O", 0.0143, 0.5663, 0.9607], ["N", 0.3072, 0.3028, 0.685], ["La", 0.2541, 0.7916, 0.9487], ["O", 0.501, 0.2102, 0.6637], ["N", 0.0529, 0.1675, 0.7969], ["O", 0.1734, 0.8035, 0.7403], ["La", 0.9714, 0.3626, 0.6942], ["La", 0.6208, 0.5834, 0.7782], ["La", 0.1866, 0.2488, 0.8744], ["O", 0.0935, 0.9829, 0.6703], ["La", 0.2812, 0.5479, 0.793], ["O", 0.452, 0.8228, 0.7224], ["La", 0.9166, 0.9741, 0.9343], ["La", 0.2552, 0.1996, 0.7737], ["Lu", 0.5241, 0.4188, 0.6737], ["La", 0.7132, 0.3824, 0.6342], ["La", 0.5939, 0.0807, 0.6927]]}, "structure_after_r2scan": {"lattice_angstrom": [[9.567, 5.524, 0.0], [-9.567, 5.524, 0.0], [0.0, 0.0, 48.668]], "sites_fractional": [["Ga", 0.9728, 0.4764, 0.5745], ["Ga", 0.1603, 0.8288, 0.5792], ["Ga", 0.9976, 0.0108, 0.5774], ["Ga", 0.1656, 0.3431, 0.5765], ["Ga", 0.3364, 0.6667, 0.577], ["Ga", 0.3281, 0.1627, 0.5777], ["Ga", 0.5007, 0.4918, 0.5815], ["Ga", 0.67, 0.8333, 0.5771], ["Ga", 0.5005, 0.9992, 0.5768], ["Ga", 0.679, 0.3267, 0.5726], ["Ga", 0.8335, 0.6591, 0.575], ["Ga", 0.8327, 0.1854, 0.5737], ["N", 0.1561, 0.656, 0.5664], ["N", 0.3283, 0.9935, 0.5646], ["N", 0.1671, 0.1734, 0.564], ["N", 0.3409, 0.5015, 0.5646], ["N", 0.5011, 0.8326, 0.5639], ["N", 0.5034, 0.3282, 0.5657], ["N", 0.6648, 0.6619, 0.5649], ["N", 0.8303, 0.0082, 0.564], ["N", 0.6577, 0.1557, 0.5596], ["N", 0.8285, 0.5002, 0.5587], ["N", 0.998, 0.8382, 0.5651], ["N", 0.004, 0.3336, 0.5597], ["Ga", 0.165, 0.6652, 0.5245], ["Ga", 0.3329, 0.9992, 0.5241], ["Ga", 0.1665, 0.1679, 0.5238], ["Ga", 0.335, 0.5002, 0.5241], ["Ga", 0.5007, 0.8339, 0.5237], ["Ga", 0.5002, 0.3333, 0.5243], ["Ga", 0.6654, 0.665, 0.5242], ["Ga", 0.8328, 0.0012, 0.5236], ["Ga", 0.6652, 0.1647, 0.5211], ["Ga", 0.8333, 0.5006, 0.5205], ["Ga", 0.0003, 0.8345, 0.5241], ["Ga", 0.0012, 0.3334, 0.5212], ["N", 0.0, 0.5, 0.51], ["N", 0.1667, 0.8333, 0.51], ["N", 0.0, 0.0, 0.51], ["N", 0.1667, 0.3333, 0.51], ["N", 0.3333, 0.6667, 0.51], ["N", 0.3333, 0.1667, 0.51], ["N", 0.5, 0.5, 0.51], ["N", 0.6667, 0.8333, 0.51], ["N", 0.5, 0.0, 0.51], ["N", 0.6667, 0.3333, 0.51], ["N", 0.8333, 0.6667, 0.51], ["N", 0.8333, 0.1667, 0.51], ["Ga", 0.0, 0.5, 0.4698], ["Ga", 0.1667, 0.8333, 0.4698], ["Ga", 0.0, 0.0, 0.4698], ["Ga", 0.1667, 0.3333, 0.4698], ["Ga", 0.3333, 0.6667, 0.4698], ["Ga", 0.3333, 0.1667, 0.4698], ["Ga", 0.5, 0.5, 0.4698], ["Ga", 0.6667, 0.8333, 0.4698], ["Ga", 0.5, 0.0, 0.4698], ["Ga", 0.6667, 0.3333, 0.4698], ["Ga", 0.8333, 0.6667, 0.4698], ["Ga", 0.8333, 0.1667, 0.4698], ["N", 0.1667, 0.6667, 0.4566], ["N", 0.3333, 1.0, 0.4566], ["N", 0.1667, 0.1667, 0.4566], ["N", 0.3333, 0.5, 0.4566], ["N", 0.5, 0.8333, 0.4566], ["N", 0.5, 0.3333, 0.4566], ["N", 0.6667, 0.6667, 0.4566], ["N", 0.8333, 1.0, 0.4566], ["N", 0.6667, 0.1667, 0.4566], ["N", 0.8333, 0.5, 0.4566], ["N", 0.0, 0.8333, 0.4566], ["N", 1.0, 0.3333, 0.4566], ["Ga", 0.1667, 0.6667, 0.4164], ["Ga", 0.3333, 1.0, 0.4164], ["Ga", 0.1667, 0.1667, 0.4164], ["Ga", 0.3333, 0.5, 0.4164], ["Ga", 0.5, 0.8333, 0.4164], ["Ga", 0.5, 0.3333, 0.4164], ["Ga", 0.6667, 0.6667, 0.4164], ["Ga", 0.8333, 1.0, 0.4164], ["Ga", 0.6667, 0.1667, 0.4164], ["Ga", 0.8333, 0.5, 0.4164], ["Ga", 0.0, 0.8333, 0.4164], ["Ga", 1.0, 0.3333, 0.4164], ["N", 0.0, 0.5, 0.4033], ["N", 0.1667, 0.8333, 0.4033], ["N", 0.0, 0.0, 0.4033], ["N", 0.1667, 0.3333, 0.4033], ["N", 0.3333, 0.6667, 0.4033], ["N", 0.3333, 0.1667, 0.4033], ["N", 0.5, 0.5, 0.4033], ["N", 0.6667, 0.8333, 0.4033], ["N", 0.5, 0.0, 0.4033], ["N", 0.6667, 0.3333, 0.4033], ["N", 0.8333, 0.6667, 0.4033], ["N", 0.8333, 0.1667, 0.4033], ["Ga", 0.0, 0.5, 0.3631], ["Ga", 0.1667, 0.8333, 0.3631], ["Ga", 0.0, 0.0, 0.3631], ["Ga", 0.1667, 0.3333, 0.3631], ["Ga", 0.3333, 0.6667, 0.3631], ["Ga", 0.3333, 0.1667, 0.3631], ["Ga", 0.5, 0.5, 0.3631], ["Ga", 0.6667, 0.8333, 0.3631], ["Ga", 0.5, 0.0, 0.3631], ["Ga", 0.6667, 0.3333, 0.3631], ["Ga", 0.8333, 0.6667, 0.3631], ["Ga", 0.8333, 0.1667, 0.3631], ["N", 0.1667, 0.6667, 0.3499], ["N", 0.3333, 1.0, 0.3499], ["N", 0.1667, 0.1667, 0.3499], ["N", 0.3333, 0.5, 0.3499], ["N", 0.5, 0.8333, 0.3499], ["N", 0.5, 0.3333, 0.3499], ["N", 0.6667, 0.6667, 0.3499], ["N", 0.8333, 1.0, 0.3499], ["N", 0.6667, 0.1667, 0.3499], ["N", 0.8333, 0.5, 0.3499], ["N", 0.0, 0.8333, 0.3499], ["N", 1.0, 0.3333, 0.3499], ["H", 0.3333, 1.0, 0.3289], ["H", 0.1667, 0.1667, 0.3289], ["H", 0.3333, 0.5, 0.3289], ["H", 0.5, 0.8333, 0.3289], ["H", 0.6667, 0.6667, 0.3289], ["H", 0.6667, 0.1667, 0.3289], ["H", 0.8333, 0.5, 0.3289], ["H", 0.0, 0.8333, 0.3289], ["H", 1.0, 0.3333, 0.3289], ["Ga", 0.0036, 0.5215, 0.9991], ["Ga", 0.1746, 0.8595, 0.0029], ["Ga", 0.9904, 0.9837, 0.9991], ["Ga", 0.1676, 0.3323, 0.9979], ["Ga", 0.3431, 0.6639, 0.9989], ["Ga", 0.3161, 0.1414, 0.9982], ["Ga", 0.5023, 0.4944, 0.9985], ["Ga", 0.6872, 0.8331, 0.0004], ["Ga", 0.5021, 0.9969, 0.0009], ["Ga", 0.6652, 0.3298, 0.9987], ["Ga", 0.8338, 0.6891, 0.0034], ["Ga", 0.8364, 0.1684, 0.0004], ["N", 0.1783, 0.6817, 0.0113], ["N", 0.3473, 0.0042, 0.0169], ["N", 0.1591, 0.1615, 0.0116], ["N", 0.3349, 0.4956, 0.0123], ["N", 0.5114, 0.8319, 0.0114], ["N", 0.4914, 0.3208, 0.0106], ["N", 0.6565, 0.6576, 0.0158], ["N", 0.8384, 0.008, 0.0149], ["N", 0.6692, 0.1669, 0.0129], ["N", 0.8302, 0.5093, 0.0114], ["N", 0.0055, 0.8356, 0.0171], ["N", 0.003, 0.3463, 0.0106], ["Ga", 0.169, 0.6693, 0.0525], ["Ga", 0.3356, 0.0014, 0.0552], ["Ga", 0.1653, 0.1658, 0.0523], ["Ga", 0.334, 0.4991, 0.0526], ["Ga", 0.502, 0.8331, 0.0525], ["Ga", 0.498, 0.3308, 0.0518], ["Ga", 0.6642, 0.6651, 0.0546], ["Ga", 0.8342, 0.0012, 0.0539], ["Ga", 0.6667, 0.1664, 0.0531], ["Ga", 0.8325, 0.501, 0.0527], ["Ga", 0.0008, 0.8342, 0.0556], ["Ga", 0.0008, 0.3351, 0.0522], ["N", 0.0, 0.5, 0.0665], ["N", 0.1667, 0.8333, 0.0665], ["N", 0.0, 0.0, 0.0665], ["N", 0.1667, 0.3333, 0.0665], ["N", 0.3333, 0.6667, 0.0665], ["N", 0.3333, 0.1667, 0.0665], ["N", 0.5, 0.5, 0.0665], ["N", 0.6667, 0.8333, 0.0665], ["N", 0.5, 0.0, 0.0665], ["N", 0.6667, 0.3333, 0.0665], ["N", 0.8333, 0.6667, 0.0665], ["N", 0.8333, 0.1667, 0.0665], ["Ga", 0.0, 0.5, 0.1067], ["Ga", 0.1667, 0.8333, 0.1067], ["Ga", 0.0, 0.0, 0.1067], ["Ga", 0.1667, 0.3333, 0.1067], ["Ga", 0.3333, 0.6667, 0.1067], ["Ga", 0.3333, 0.1667, 0.1067], ["Ga", 0.5, 0.5, 0.1067], ["Ga", 0.6667, 0.8333, 0.1067], ["Ga", 0.5, 0.0, 0.1067], ["Ga", 0.6667, 0.3333, 0.1067], ["Ga", 0.8333, 0.6667, 0.1067], ["Ga", 0.8333, 0.1667, 0.1067], ["N", 0.1667, 0.6667, 0.1199], ["N", 0.3333, 1.0, 0.1199], ["N", 0.1667, 0.1667, 0.1199], ["N", 0.3333, 0.5, 0.1199], ["N", 0.5, 0.8333, 0.1199], ["N", 0.5, 0.3333, 0.1199], ["N", 0.6667, 0.6667, 0.1199], ["N", 0.8333, 1.0, 0.1199], ["N", 0.6667, 0.1667, 0.1199], ["N", 0.8333, 0.5, 0.1199], ["N", 0.0, 0.8333, 0.1199], ["N", 1.0, 0.3333, 0.1199], ["Ga", 0.1667, 0.6667, 0.1601], ["Ga", 0.3333, 1.0, 0.1601], ["Ga", 0.1667, 0.1667, 0.1601], ["Ga", 0.3333, 0.5, 0.1601], ["Ga", 0.5, 0.8333, 0.1601], ["Ga", 0.5, 0.3333, 0.1601], ["Ga", 0.6667, 0.6667, 0.1601], ["Ga", 0.8333, 1.0, 0.1601], ["Ga", 0.6667, 0.1667, 0.1601], ["Ga", 0.8333, 0.5, 0.1601], ["Ga", 0.0, 0.8333, 0.1601], ["Ga", 1.0, 0.3333, 0.1601], ["N", 0.0, 0.5, 0.1732], ["N", 0.1667, 0.8333, 0.1732], ["N", 0.0, 0.0, 0.1732], ["N", 0.1667, 0.3333, 0.1732], ["N", 0.3333, 0.6667, 0.1732], ["N", 0.3333, 0.1667, 0.1732], ["N", 0.5, 0.5, 0.1732], ["N", 0.6667, 0.8333, 0.1732], ["N", 0.5, 0.0, 0.1732], ["N", 0.6667, 0.3333, 0.1732], ["N", 0.8333, 0.6667, 0.1732], ["N", 0.8333, 0.1667, 0.1732], ["Ga", 0.0, 0.5, 0.2135], ["Ga", 0.1667, 0.8333, 0.2135], ["Ga", 0.0, 0.0, 0.2135], ["Ga", 0.1667, 0.3333, 0.2135], ["Ga", 0.3333, 0.6667, 0.2135], ["Ga", 0.3333, 0.1667, 0.2135], ["Ga", 0.5, 0.5, 0.2135], ["Ga", 0.6667, 0.8333, 0.2135], ["Ga", 0.5, 0.0, 0.2135], ["Ga", 0.6667, 0.3333, 0.2135], ["Ga", 0.8333, 0.6667, 0.2135], ["Ga", 0.8333, 0.1667, 0.2135], ["N", 0.1667, 0.6667, 0.2266], ["N", 0.3333, 1.0, 0.2266], ["N", 0.1667, 0.1667, 0.2266], ["N", 0.3333, 0.5, 0.2266], ["N", 0.5, 0.8333, 0.2266], ["N", 0.5, 0.3333, 0.2266], ["N", 0.6667, 0.6667, 0.2266], ["N", 0.8333, 1.0, 0.2266], ["N", 0.6667, 0.1667, 0.2266], ["N", 0.8333, 0.5, 0.2266], ["N", 0.0, 0.8333, 0.2266], ["N", 1.0, 0.3333, 0.2266], ["H", 0.3333, 1.0, 0.2476], ["H", 0.1667, 0.1667, 0.2476], ["H", 0.3333, 0.5, 0.2476], ["H", 0.5, 0.8333, 0.2476], ["H", 0.6667, 0.6667, 0.2476], ["H", 0.6667, 0.1667, 0.2476], ["H", 0.8333, 0.5, 0.2476], ["H", 0.0, 0.8333, 0.2476], ["H", 1.0, 0.3333, 0.2476], ["Lu", 0.5556, 0.8637, 0.8068], ["La", 0.923, 0.2884, 0.8239], ["O", 0.864, 0.6162, 0.6106], ["O", 0.9538, 0.7844, 0.8038], ["N", 0.833, 0.8275, 0.9747], ["N", 0.9924, 0.4962, 0.7967], ["O", 0.787, 0.4591, 0.9071], ["O", 0.302, 0.9168, 0.677], ["Lu", 0.9593, 0.5307, 0.7544], ["O", 0.5034, 0.6047, 0.6934], ["N", 0.4555, 0.1208, 0.7349], ["La", 0.367, 0.4951, 0.9294], ["O", 0.3977, 0.3205, 0.8983], ["La", 0.5362, 0.1757, 0.8099], ["N", 0.1366, 0.4154, 0.9032], ["N", 0.052, 0.0852, 0.7349], ["La", 0.928, 0.8452, 0.7555], ["O", 0.0859, 0.0552, 0.9079], ["O", 0.1592, 0.8235, 0.618], ["Lu", 0.5998, 0.8145, 0.7103], ["N", 0.2077, 0.9851, 0.9694], ["Lu", 0.6417, 0.1312, 0.9405], ["La", 0.2015, 0.8696, 0.8225], ["Lu", 0.7919, 0.6192, 0.7], ["O", 0.4641, 0.6327, 0.8171], ["O", 0.7181, 0.6094, 0.659], ["N", 0.8173, 0.3253, 0.7377], ["La", 0.8273, 0.1224, 0.7603], ["O", 0.2124, 0.8592, 0.9072], ["O", 0.5288, 0.0356, 0.6144], ["La", 0.2016, 0.5937, 0.8731], ["O", 0.1002, 0.9883, 0.8493], ["O", 0.6955, 0.8368, 0.6147], ["O", 0.6215, 0.3932, 0.7881], ["O", 0.6906, 0.3247, 0.9612], ["O", 0.9561, 0.1907, 0.668], ["O", 0.5377, 0.152, 0.9041], ["N", 0.3456, 0.4487, 0.7639], ["Lu", 0.555, 0.6522, 0.8564], ["Lu", 0.6292, 0.334, 0.7432], ["La", 0.0107, 0.8208, 0.8855], ["O", 0.3477, 0.6843, 0.615], ["N", 0.7109, 0.8436, 0.779], ["Lu", 0.3497, 0.01, 0.6358], ["O", 0.8036, 0.8118, 0.7121], ["La", 0.1565, 0.2186, 0.6416], ["O", 0.745, 0.2612, 0.6641], ["O", 0.4229, 0.642, 0.8881], ["O", 0.5395, 0.5078, 0.9608], ["O", 0.2942, 0.1418, 0.6147], ["La", 0.9288, 0.8149, 0.6368], ["La", 0.2881, 0.4743, 0.7145], ["O", 0.2983, 0.0434, 0.7904], ["La", 0.7587, 0.0711, 0.636], ["La", 0.8472, 0.5605, 0.8228], ["O", 0.6657, 0.8647, 0.8456], ["La", 0.6459, 0.0473, 0.8705], ["O", 0.716, 0.0291, 0.9131], ["Lu", 0.3392, 0.9138, 0.7539], ["N", 0.629, 0.9077, 0.6695], ["O", 0.1702, 0.3371, 0.9598], ["La", 0.247, 0.0826, 0.7025], ["O", 0.8033, 0.5968, 0.747], ["O", 0.6932, 0.2801, 0.8486], ["La", 0.8973, 0.9573, 0.8236], ["O", 0.1614, 0.427, 0.841], ["Lu", 0.6144, 0.357, 0.8822], ["O", 0.7465, 0.0389, 0.7181], ["Lu", 0.9198, 0.0284, 0.6977], ["O", 0.0454, 0.6752, 0.8534], ["N", 0.8253, 0.3298, 0.6012], ["O", 0.5036, 0.4717, 0.62], ["Lu", 0.1919, 0.7247, 0.7005], ["O", 0.9802, 0.0263, 0.615], ["La", 0.3091, 0.1056, 0.9235], ["O", 0.2006, 0.5647, 0.6739], ["O", 0.8318, 0.148, 0.9621], ["O", 0.6627, 0.5397, 0.8544], ["O", 0.3463, 0.7927, 0.7893], ["O", 0.4742, 0.9832, 0.9625], ["La", 0.9936, 0.3682, 0.9403], ["O", 0.3382, 0.6527, 0.9604], ["La", 0.1317, 0.5816, 0.6317], ["La", 0.524, 0.688, 0.6441], ["O", 0.6869, 0.0953, 0.8008], ["O", 0.1385, 0.3799, 0.6128], ["O", 0.6215, 0.4142, 0.7047], ["O", 0.8215, 0.7585, 0.9135], ["O", 0.4463, 0.9652, 0.8379], ["La", 0.7696, 0.5654, 0.944], ["O", 0.121, 0.5407, 0.7302], ["O", 0.9667, 0.6046, 0.6836], ["O", 0.9074, 0.1342, 0.8587], ["O", 0.0112, 0.5717, 0.9609], ["N", 0.2803, 0.3004, 0.6862], ["La", 0.2447, 0.7871, 0.9486], ["O", 0.4609, 0.1963, 0.6634], ["N", 0.0092, 0.1628, 0.797], ["O", 0.1368, 0.8221, 0.7359], ["La", 0.9319, 0.3662, 0.6936], ["La", 0.5779, 0.5827, 0.7789], ["La", 0.1378, 0.232, 0.8732], ["O", 0.0536, 0.9851, 0.6709], ["La", 0.2378, 0.5429, 0.7937], ["O", 0.4075, 0.8181, 0.7222], ["La", 0.8678, 0.9659, 0.9337], ["La", 0.209, 0.1973, 0.7725], ["Lu", 0.4882, 0.3987, 0.6727], ["La", 0.7082, 0.4068, 0.6346], ["La", 0.5575, 0.0781, 0.6935]]}, "definitions": "The barrier for holes is the channel's valence edge less the insulator's, and that for electrons is the insulator's conduction edge less the channel's. By our own rule, the glass's valence edge passes over one filled level for every 20 anions, which in oxides usually puts it 0.2 to 0.7 eV under the highest, and with nitrogen can put it further. Its conduction edge passes over up to as many empty levels that are spread over fewer than ten atoms.", "run_times": ["r²SCAN and HSE06 on the channel's crystal (4 atoms): 11 s on 16 vCPUs (Intel Xeon).", "melt, quench and vibrations of the glass with PET-MAD, 6 runs (95 atoms): 1,279 to 1,989 s each on 4 vCPUs (AMD EPYC).", "r²SCAN relaxation of the glass in the DFT code, 6 runs (95 atoms): 435 to 1,860 s each on 16 vCPUs (Intel Xeon).", "levels of the glass in the DFT code, once with HSE06 and twice with dielectric-dependent PBE0, 6 runs (95 atoms): 845 to 1,136 s each on 16 vCPUs (Intel Xeon).", "melt and quench of the insulator on the channel with PET-MAD, 10 runs (278 atoms): 510 to 1,710 s each on 16 vCPUs (AMD EPYC, Intel Xeon).", "r²SCAN relaxation of the stack in the DFT code, 10 runs (368 atoms): 792 to 2,317 s each on 16 vCPUs (Intel Xeon)."]}